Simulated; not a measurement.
{"formula": "Hf6PdGe2", "space_group": "P-62m", "property": "relaxed structure and formation energy", "method": {"name": "r²SCAN", "program": "dft", "known_error": "On alloys and other crystals with few anions or none in our tests, it missed measured formation enthalpies by 0.05 eV per atom and volumes by 1.5% on average. Its competing phases and elements may have used any of our builds. Put on one zero, their energies agreed within 0.13 meV per atom in nine of ten, but about one magnetic run in fifty ended in another state."}, "notes": ["The values with spin–orbit coupling rest on a further run, with no atom moved. All the others leave it out.", "The hull is built from a list of measured and predicted phases of these elements, in the same method. Most of those were relaxed by a learned potential and then loosely by DFT, which in a few left the potential's cell as it was.", "In our tests the cohesive energies of 22 transition metals missed by 0.4 eV per atom on average, and a compound carries its elements' errors in proportion.", "The states at the Fermi level are averaged over about 0.1 eV.", "A label such as Hf1 counts that element's sites, in the structure's order.", "The formation energy is relative to hcp Hf, fcc Pd (ferromagnetic in r²SCAN, unlike the real metal; the moments lower that metal by about 10 meV per Pd atom) and diamond Ge.", "Our list of phases has no other structure of this formula, so none was compared."], "structure": {"cell": {"a": 7.57, "c": 3.549}, "sites": [["Hf", "3f", 0.4072, 0, 0], ["Hf", "3g", 0.7375, 0, 0.5], ["Pd", "1a", 0, 0, 0], ["Ge", "2d", "1/3", "2/3", 0.5]], "relaxed_in": "r²SCAN", "before_relaxation": {"source": "a guess, made by putting other elements into a structure that a learned potential had relaxed, and scaling its cell", "space_group": "P-62m", "cell": {"a": 7.807, "c": 3.37}, "sites": [["Hf", "3f", 0.3948, 0, 0], ["Hf", "3g", 0.7423, 0, 0.5], ["Pd", "1a", 0, 0, 0], ["Ge", "2d", "1/3", "2/3", 0.5]]}}, "values": {"formation_energy_eV_per_atom": -0.561, "energy_above_hull_meV_per_atom": 89, "cohesive_energy_eV_per_atom": 6.12, "band_gap_eV": 0.0, "states_at_fermi_level_per_eV_per_atom": 0.71, "unenhanced_sommerfeld_coefficient_mJ_per_K2_per_mol_of_atoms": 1.67, "density_g_per_cm3": 12.47, "volume_Å3_per_atom": 19.57, "magnetic_order": "none", "formation_energy_with_spin_orbit_eV_per_atom": -0.563, "band_gap_with_spin_orbit_eV": 0.0, "states_at_fermi_level_with_spin_orbit_per_eV_per_atom": 0.71, "dimensions_of_bonding": 3, "is_polar": false, "nearest_neighbours_Å": {"Hf–Pd": 2.66, "Hf–Ge": 2.83}, "neighbours": {"Hf1": "4 Ge at 2.90 Å, 8 Hf (2 at 3.07, 4 at 3.24 and 2 at 3.55 Å) and 1 Pd at 3.08 Å", "Hf2": "2 Pd at 2.66 Å, 2 Ge at 2.83 Å and 10 Hf at 3.07 to 3.55 Å", "Pd": "9 Hf (6 at 2.66 and 3 at 3.08 Å)", "Ge": "9 Hf (3 at 2.83 and 6 at 2.90 Å)"}, "shortest_distances_of_other_pairs_Å": {"Pd–Pd": 3.55, "Ge–Ge": 3.55}, "lowest_mixture_of_other_formulas": [{"formula": "Hf2Ge", "space_group": "I4/mcm", "share_of_atoms": 0.667, "formation_energy_eV_per_atom": -0.718, "structure_is_from": "the Materials Project"}, {"formula": "Hf2Pd", "space_group": "I4/mmm", "share_of_atoms": 0.333, "formation_energy_eV_per_atom": -0.514, "structure_is_from": "the Materials Project"}], "energy_above_that_mixture_meV_per_atom": 89}, "notes_on_the_results": {"notes": ["DFT reaches this structure both by itself and after a learned potential has taken the relaxation's first steps. No distortion of lower symmetry was looked for, except any that an order of spins or orbitals brings, so the crystal may be unstable against one.", "No lower state came from starting with parallel spins."]}, "run_times": {"relaxation_and_ground_state": ["The learned potential PET-MAD, first guess at the structure, which DFT may not use (9 atoms): 12 s on 4 vCPUs (AMD EPYC).", "r²SCAN single point, 6 runs (9 atoms): from 21 s (63 k-points, spin-polarised) to 85 s (250 k-points, spin-polarised, light settings) on 4 vCPUs (Intel Xeon), summing to 5.2 min.", "r²SCAN relaxation, 2 runs (9 atoms): 37 s (128 k-points, 6 steps) and 45 s (275 k-points, 5 steps) on 4 vCPUs (Intel Xeon).", "r²SCAN single point with band energies (9 atoms, 297 k-points, bands at 140 k-points): 21 s on 16 vCPUs (Intel Xeon).", "r²SCAN single point with density of states (9 atoms, 128 k-points, 1,024-point k-mesh for the density of states): 63 s on 4 vCPUs (Intel Xeon).", "r²SCAN+SOC single point with density of states (9 atoms, 128 k-points, 1,024-point k-mesh for the density of states): 82 s on 16 vCPUs (Intel Xeon).", "Together these used 59 vCPU-minutes."]}}